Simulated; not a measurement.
{"formula": "Hf2CuGe4", "space_group": "Cmcm", "property": "relaxed structure and formation energy", "method": {"name": "r²SCAN", "program": "dft", "known_error": "On alloys and other crystals with few anions or none in our tests, it missed measured formation enthalpies by 0.05 eV per atom and volumes by 1.5% on average. Its competing phases and elements may have used one too. Put on one zero, their energies agreed within 0.13 meV per atom in nine of ten, but about one magnetic run in fifty ended in another state."}, "notes": ["A learned potential took the relaxation's first steps, and DFT finished it. No distortion of lower symmetry was looked for, except any that an order of spins or orbitals brings, so the crystal may be unstable against one.", "The values with spin–orbit coupling rest on a further run, with no atom moved. All the others leave it out.", "The hull is built from a list of measured and predicted phases of these elements, in the same method. Most of those were relaxed by a learned potential and then loosely by DFT, which in a few left the potential's cell as it was.", "In our tests the cohesive energies of 22 transition metals missed by 0.4 eV per atom on average, and a compound carries its elements' errors in proportion.", "The states at the Fermi level are averaged over about 0.1 eV.", "A label such as Hf1 counts that element's sites, in the structure's order.", "The formation energy is relative to hcp Hf, fcc Cu and diamond Ge.", "Our list of phases has no other structure of this formula, so none was compared."], "structure": {"cell": {"a": 3.775, "b": 33.228, "c": 3.754}, "sites": [["Hf", "4c", 0, 0.0479, 0.25], ["Hf", "4c", 0, 0.3222, 0.25], ["Cu", "4c", 0, 0.7499, 0.25], ["Ge", "4c", 0, 0.2024, 0.25], ["Ge", "4c", 0, 0.473, 0.25], ["Ge", "4c", 0, 0.6132, 0.25], ["Ge", "4c", 0, 0.8865, 0.25]], "relaxed_in": "r²SCAN", "before_relaxation": {"source": "a measured one from the Crystallography Open Database", "space_group": "Cmcm", "cell": {"a": 3.758, "b": 32.94, "c": 3.749}, "sites": [["Hf", "4c", 0, 0.05, 0.25], ["Hf", "4c", 0, 0.325, 0.25], ["Cu", "4c", 0, 0.75, 0.25], ["Ge", "4c", 0, 0.204, 0.25], ["Ge", "4c", 0, 0.475, 0.25], ["Ge", "4c", 0, 0.615, 0.25], ["Ge", "4c", 0, 0.885, 0.25]]}}, "values": {"formation_energy_eV_per_atom": -0.449, "energy_above_hull_meV_per_atom": 0, "cohesive_energy_eV_per_atom": 5.04, "band_gap_eV": 0.0, "states_at_fermi_level_per_eV_per_atom": 0.26, "unenhanced_sommerfeld_coefficient_mJ_per_K2_per_mol_of_atoms": 0.61, "density_g_per_cm3": 10.03, "volume_Å3_per_atom": 16.82, "magnetic_order": "none", "formation_energy_with_spin_orbit_eV_per_atom": -0.448, "band_gap_with_spin_orbit_eV": 0.0, "states_at_fermi_level_with_spin_orbit_per_eV_per_atom": 0.26, "dimensions_of_bonding": 3, "is_polar": false, "nearest_neighbours_Å": {"Cu–Ge": 2.46, "Ge–Ge": 2.6, "Hf–Ge": 2.75}, "neighbours": {"Hf1": "10 Ge (4 at 2.75, 4 at 2.87 and 2 at 3.13 Å) and 6 Hf (2 at 3.70, 2 at 3.75 and 2 at 3.78 Å)", "Hf2": "8 Ge (4 at 2.78 and 4 at 2.85 Å) and 4 Cu (2 at 3.04 and 2 at 3.05 Å) [distorted cuboctahedron]", "Cu": "4 Ge at 2.46 Å, 4 Cu at 2.66 Å and 4 Hf (2 at 3.04 and 2 at 3.05 Å) [cuboctahedron]", "Ge1": "4 Cu at 2.46 Å and 4 Hf at 2.78 Å", "Ge2": "2 Ge at 2.60 Å and 6 Hf (4 at 2.75 and 2 at 3.13 Å)", "Ge3 and Ge4": "4 Ge at 2.66 Å and 4 Hf at 2.85 to 2.87 Å"}, "lowest_mixture_of_other_formulas": [{"formula": "HfCuGe2", "space_group": "P4/nmm", "share_of_atoms": 0.571, "formation_energy_eV_per_atom": -0.414, "structure_is_from": "the Materials Project"}, {"formula": "HfGe2", "space_group": "Cmcm", "share_of_atoms": 0.429, "formation_energy_eV_per_atom": -0.479, "structure_is_from": "the Materials Project"}], "energy_above_that_mixture_meV_per_atom": -7}, "measured": ["Measured at an unlisted temperature: a = 3.758 Å, b = 32.940 Å and c = 3.749 Å (Thirion et al., Journal of the Less-Common Metals 95, 47, 1983; COD 1542094). The relaxed volume is 1.5% larger. In the measured cell, the relaxed fractional coordinates put every atom within 0.10 Å of its measured place.", "Measured: volume 16.57 Å³/atom (diffraction)."], "notes_on_the_results": {"notes": ["The relaxed crystal is itself among the listed phases, one from the Materials Project, and the Materials Project or the COD lists a sample in its space group.", "No lower state came from starting with parallel spins."]}, "run_times": {"relaxation_and_ground_state": ["r²SCAN single point, 2 runs (14 atoms): 17 s (160 k-points, light settings) and 22 s (42 k-points, spin-polarised) on 4 vCPUs (AMD EPYC).", "r²SCAN single point, 3 runs (14 atoms): from 11 s (160 k-points, spin-polarised, light settings) to 17 s (400 k-points) on 16 vCPUs (AMD EPYC), summing to 42 s.", "r²SCAN relaxation, 2 runs (14 atoms): 17 s (180 k-points, 5 steps) and 21 s (400 k-points, 4 steps) on 16 vCPUs (AMD EPYC).", "r²SCAN single point with band energies (14 atoms, 216 k-points, bands at 189 k-points): 14 s on 16 vCPUs (AMD EPYC).", "r²SCAN single point with density of states (14 atoms, 104 k-points, 832-point k-mesh for the density of states): 19 s on 16 vCPUs (AMD EPYC).", "r²SCAN+SOC single point with density of states (14 atoms, 104 k-points, 832-point k-mesh for the density of states): 61 s on 16 vCPUs (AMD EPYC).", "Together these used 49 vCPU-minutes."]}}